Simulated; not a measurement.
{"formula": "RbCdMnCl5", "space_group": "C2/c", "property": "relaxed structure and formation energy", "method": {"name": "r²SCAN+U+rVV10 (U = 1.7 eV on Mn)", "program": "dft", "known_error": "On oxides and halides with a U in our tests, it missed measured formation enthalpies by 0.03 eV per atom and volumes by 2% on average. Its competing phases and elements may have used any of our builds. Put on one zero, their energies agreed within 0.13 meV per atom in nine of ten, but about one magnetic run in fifty ended in another state."}, "notes": ["A learned potential took the relaxation's first steps, and DFT finished it. No distortion of lower symmetry was looked for, except any that an order of spins or orbitals brings, so the crystal may be unstable against one.", "The hull is built from a list of measured and predicted phases of these elements, in the same method. Most of those were relaxed by a learned potential and then loosely by DFT, which in a few left the potential's cell as it was.", "The energies of the metals with a U, and of O₂, F₂ and Cl₂, each have a shift that is fitted to measured formation enthalpies.", "A label such as Cl1 counts that element's sites, in the structure's order.", "The formation energy is relative to bcc Rb, hcp Cd, Mn's fitted energy and Cl₂'s fitted energy.", "Our list of phases has no other structure of this formula, so none was compared.", "Its gap is called direct or indirect in the zone of the magnetic cell, which is twice as large as the crystal's primitive cell and folds its bands.", "In our tests on five chlorides and bromides, the gap in r²SCAN with a U was up to 1.5 eV too narrow.", "r²SCAN+U+rVV10 can choose the wrong magnetic order, or give one to a crystal that really has none."], "values": {"formation_energy_eV_per_atom": -1.664, "energy_above_hull_meV_per_atom": 52, "band_gap_eV": 3.75, "gap_is_direct": true, "least_direct_gap_eV": 3.75, "density_g_per_cm3": 3.16, "volume_Å3_per_atom": 28.28, "magnetic_order": "antiferromagnetic", "kind_of_order_is_decided_in_this_method": true, "net_moment_μB_per_formula_unit": 0.0, "dimensions_of_bonding": 3, "is_polar": false, "nearest_neighbours_Å": {"Mn–Cl": 2.36, "Cd–Cl": 2.51, "Rb–Cl": 3.19}, "neighbours": {"Rb": "9 Cl at 3.19 to 3.85 Å", "Cd": "6 Cl (2 at 2.51, 2 at 2.67 and 2 at 2.74 Å) [CdCl₆ octahedron, angles 83 to 97°]", "Mn": "4 Cl (2 at 2.36 and 2 at 2.39 Å) [MnCl₄ tetrahedron, angles 102 to 117°]", "Cl1": "2 Cd at 2.51 Å (135° apart) and 1 Rb at 3.22 Å", "Cl2": "1 Mn at 2.36 Å, 1 Cd at 2.67 Å (Mn–Cl–Cd 123°) and 2 Rb at 3.19 and 3.55 Å", "Cl3": "1 Mn at 2.39 Å, 1 Cd at 2.74 Å (Mn–Cl–Cd 133°) and 2 Rb at 3.32 and 3.85 Å"}, "lowest_mixture_of_other_formulas": [{"formula": "RbMnCl3", "space_group": "P6_3/mmc", "share_of_atoms": 0.625, "formation_energy_eV_per_atom": -1.933, "structure_is_from": "the Materials Project"}, {"formula": "CdCl2", "space_group": "R-3m", "share_of_atoms": 0.375, "formation_energy_eV_per_atom": -1.354, "structure_is_from": "the Materials Project"}], "energy_above_that_mixture_meV_per_atom": 52}, "structure": {"cell": {"a": 8.716, "b": 11.975, "c": 9.292, "beta": 111.07}, "sites": [["Rb", "4e", 0, 0.3485, 0.25], ["Cd", "4a", 0, 0, 0], ["Mn", "4e", 0, 0.6856, 0.25], ["Cl", "4e", 0, 0.0794, 0.25], ["Cl", "8f", 0.1154, 0.2022, 0.606], ["Cl", "8f", 0.1864, 0.4281, 0.9466]], "relaxed_in": "r²SCAN+U+rVV10 (U = 1.7 eV on Mn)", "before_relaxation": {"source": "a calculated one from the Alexandria database", "space_group": "C2/c", "cell": {"a": 8.983, "b": 12.217, "c": 9.544, "beta": 112.29}, "sites": [["Rb", "4e", 0, 0.344, 0.25], ["Cd", "4a", 0, 0, 0], ["Mn", "4e", 0, 0.6872, 0.25], ["Cl", "4e", 0, 0.0755, 0.25], ["Cl", "8f", 0.1082, 0.2032, 0.6078], ["Cl", "8f", 0.1853, 0.429, 0.9319]]}}, "notes_on_the_results": {"notes": ["The lowest orders that were compared lie within 1 meV per magnetic atom of each other, so in this method the crystal would order only below about 10 K, if at all, unless other pairs of spins couple more strongly.", "Through its 6 Cl, Cd shares corners with 2 Cd (Cd–Cl–Cd 135°) and 4 Mn. Through its 4 Cl, Mn shares corners with 4 Cd. That count leaves out Rb.", "Occupations of the d shells' natural orbitals, out of 1 for each spin, with U = 1.7 eV on Mn: Mn, majority 1.00 × 3, 0.99 × 2 and minority 0.08, 0.07, 0.06, 0.04, 0.03."]}, "run_times": {"relaxation_and_ground_state": ["The learned potential PET-OMat, first guess at the structure, which DFT may not use (16 atoms): 9 s on 4 vCPUs (AMD EPYC).", "r²SCAN+U+rVV10 single point, 13 runs (spin-polarised): from 8 s (32 atoms, 9 k-points, light settings) to 35 s (32 atoms, 48 k-points) on 16 vCPUs, summing to 4.2 min.", "r²SCAN+U+rVV10 single point, 5 runs (16 atoms, spin-polarised, light settings): from 20 s to 28 s (both of those: 16 k-points) on 4 vCPUs (Intel Xeon), summing to 1.9 min.", "r²SCAN+U+rVV10 relaxation (16 atoms, 3×3×3 k-mesh, spin-polarised, 6 steps): 23 s on 16 vCPUs (Intel Xeon).", "r²SCAN+U+rVV10 single point with band energies, 2 runs (32 atoms, 48 k-points, spin-polarised): 22 s (bands at 5 k-points) and 60 s (bands at 55 k-points) on 16 vCPUs (AMD EPYC).", "Together these used 1.7 vCPU-hours."]}}